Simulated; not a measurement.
{"formula": "Ta2CrB2", "space_group": "P4/mbm", "property": "Seebeck coefficient against doping and temperature", "of": {"carriers": "holes"}, "method": {"name": "Boltzmann equation at a constant relaxation time, on HSE06's bands with spin–orbit coupling, as our own script fitted them to its levels and r²SCAN's", "program": "The DFT code and BoltzTraP2 26.3.1", "known_error": "In our tests on five undoped semimetals at 300 K, it had the wrong sign in two, and missed the measured coefficients by 8 to 79 μV/K, while it gave another, Fe₂VAl, a false gap of about 1 eV. In later tests with the DFT code on ScAs and WSi₂, whose bands overlap by over 1 eV, it had the right signs, and missed their small coefficients by up to 7 μV/K. Our only test on a doped crystal whose bands overlap by over 0.1 eV in r²SCAN was Cu₃SbSe₄, which is really a semiconductor, and there it missed measured coefficients by up to 370 μV/K."}, "notes": ["BoltzTraP2 interpolated the bands from 733 k-points that symmetry leaves distinct, and misses further points near the edges by about 13 meV.", "Each mass is that of one parabolic band with as many holes and the same conductivity or Seebeck coefficient. Those are of the holes alone, and count the undoped crystal's own among them.", "The values without an axis are for grains of all orientations side by side.", "While one sign of carrier conducts, the coefficient depends on how the relaxation time changes with energy, and not on its length. The second set of values has scattering in proportion to the density of states, which in doped crystals missed measurements by more, nearly always falling short, and sometimes had the wrong sign. Among undoped semimetals it had the measured sign in CoSi, NbP, NbAs, TaAs and ScAs, but on r²SCAN's bands not in Fe₂VAl.", "Doping only moves the Fermi level in the static crystal's bands, which is crude at 10²¹ per cm³. Phonon drag and polarons are left out, and whether the crystal can be so doped or so heated isn't calculated."], "caution": "Some of these results are doubtful; see the notes after them.", "values": {"seebeck_coefficient_microvolt_per_K": null}, "structure": {"cell": {"a": 5.916, "c": 3.223}, "sites": [["Ta", "4g", 0.1808, 0.6808, 0], ["Cr", "2b", 0, 0, 0.5], ["B", "4h", 0.3889, 0.8889, 0.5]], "relaxed_in": "r²SCAN", "starting_structure": "a calculated one from the Materials Project"}, "ground_state": {"method": "r²SCAN", "program": "dft", "energy_above_hull_meV_per_atom": 0, "magnetic_order": "none"}, "notes_on_the_results": {"notes": ["The fit to HSE06's levels misses by more than our check allows. The interpolation misses further points near the edges by about 13 meV, which is more than our check allows. So the figures are only a guide, and aren't counted as this crystal's values.", "The bands are r²SCAN's, corrected by a fit to HSE06's own levels at 69 k-points. Near the edges the fit misses a point that is left out of it by about 85 meV, on average.", "The bands have an overlap of 0.59 eV, against an overlap of 0.46 eV in r²SCAN with spin–orbit coupling. A narrow gap or an overlap can change much with the method, and these results with it. HSE06 was made self-consistent on a thin k-mesh, which can widen a narrow gap by about 0.05 eV.", "Within 0.3 eV of their top, the valence bands have maxima at a point near k = (0, 0, 0.16) (2 valleys) and at a point near k = (0.18, 0.18, 0.07) (8 valleys, 0.06 eV lower). Here k is in the reciprocal axes of the conventional cell. Near the valence band's top the fit misses one of HSE06's own levels by 168 meV, so a valley there may be only the fit's, and the holes' masses and coefficients may be well off. Near the conduction band's bottom the fit misses one of HSE06's own levels by 30 meV. Valleys with a barrier of under 15 meV between them count as one.", "If the real crystal has a gap, even HSE06 may leave it too narrow or closed, since the structure was relaxed without one, which can move the bonds that set it.", "The undoped crystal's own electrons and holes change the coefficient by 10 μV/K or more up to 10²¹ per cm³ at 300 K, up to 10²¹ at 600 K and up to 10²¹ at 900 K, and the second set's often at heavier doping and lower temperature too. Those values hang on the overlap, and on giving electrons and holes the same relaxation time.", "The undoped values hang on the overlap, and the coefficient above all on the assumption that electrons and holes have the same relaxation time. At 300, 600 and 900 K the two sets disagree even in its sign, so the bands alone don't settle it.", "The highest power factor is sought among the dopings of 10¹⁷ to 10²¹ per cm³ that give the coefficient the carriers' own sign, and leave the Fermi level within 0.5 eV of the overlap. At 600 and 900 K it is still rising at one of those limits. At 300, 600 and 900 K its coefficient is under 100 μV/K in size, so the carriers' own conduction of heat would leave a poor thermoelectric."]}, "run_times": {"this_property": ["r²SCAN+SOC single point with band energies, 11 runs (10 atoms, 448 k-points): from 13 s (bands at 9 k-points) to 35 s (bands at 126 k-points) on 16 vCPUs (AMD EPYC), summing to 4.0 min.", "Gaussian-process model of a hybrid's correction to the bands, 5 runs: 2 to 3 s each on 4 vCPUs (Intel Xeon), summing to 12 s.", "HSE06+SOC single point with band energies, 4 runs (10 atoms, 45 k-points, light settings): from 5.4 min to 9.6 min (both of those: bands at 14 k-points) on 16 vCPUs (AMD EPYC), summing to 27 min.", "BoltzTraP2, band interpolation and Boltzmann transport (10 atoms, 9 bands, 733 irreducible k-points): 23 s on 4 vCPUs (Intel Xeon).", "BoltzTraP2, band interpolation and search for valleys (10 atoms, 9 bands, 733 irreducible k-points): 20 s on 4 vCPUs (Intel Xeon).", "Together these used 8.3 vCPU-hours."]}}